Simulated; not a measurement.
{"formula": "CdZn4S5", "space_group": "P3m1", "property": "infrared spectrum", "method": {"name": "r²SCAN, from the harmonic vibrations at Γ and the Born charges", "program": "dft", "known_error": "In our tests of r²SCAN on 200 measured infrared and Raman lines of 41 crystals, half of the frequencies were within 1.6% and nine in ten within 7%, soft ones worst, but no intensity was compared with a measurement."}, "notes": ["By symmetry, the optical modes are 19A1 + 19E, seen in both Raman and infrared spectra.", "Only a few kinds of bond are examined in naming a mode's motion, so it may also stretch others.", "The lines are at their harmonic, transverse frequencies. Stability away from Γ wasn't calculated. Intensities are areas, averaged over directions and for a mole of the formula as it's written. A relative one has the largest as 100. Brackets give the direction of the field that is absorbed. Only the main shares of the kinetic energy are given.", "The remaining notes are on the crystal's structure and ground state.", "The gap in r²SCAN is typically 20 to 30% too narrow, by our tests."], "caution": "Some of these results are doubtful; see the notes after them.", "structure": {"cell": {"a": 3.864, "c": 31.972}, "sites": [["Cd", "1a", 0, 0, 0], ["Cd", "1a", 0, 0, 0.2094], ["Zn", "1a", 0, 0, 0.4092], ["Zn", "1a", 0, 0, 0.6029], ["Zn", "1a", 0, 0, 0.7966], ["Zn", "1b", "1/3", "2/3", 0.1027], ["Zn", "1b", "1/3", "2/3", 0.3123], ["Zn", "1b", "1/3", "2/3", 0.506], ["Zn", "1b", "1/3", "2/3", 0.6998], ["Zn", "1b", "1/3", "2/3", 0.8932], ["S", "1a", 0, 0, 0.0791], ["S", "1a", 0, 0, 0.2885], ["S", "1a", 0, 0, 0.4822], ["S", "1a", 0, 0, 0.676], ["S", "1a", 0, 0, 0.8697], ["S", "1b", "1/3", "2/3", 0.1754], ["S", "1b", "1/3", "2/3", 0.3854], ["S", "1b", "1/3", "2/3", 0.5791], ["S", "1b", "1/3", "2/3", 0.7728], ["S", "1b", "1/3", "2/3", 0.9659]], "relaxed_in": "r²SCAN", "starting_structure": "a calculated one from the Materials Project"}, "values": {"infrared_active_lines": 38, "strongest_line_cm-1": 267, "its_intensity_km_per_mol": 930, "total_intensity_km_per_mol": 2696, "highest_polar_longitudinal_frequency_cm-1": 348, "lines": [{"frequency_cm-1": 24, "symmetry": "E (⊥ c)", "relative_intensity": 0, "raman_active": true, "kinetic_energy": "Zn 45%, S 28%, Cd 27%"}, {"frequency_cm-1": 24, "symmetry": "E (⊥ c)", "relative_intensity": 0, "raman_active": true, "kinetic_energy": "Zn 44%, S 28%, Cd 28%"}, {"frequency_cm-1": 39, "symmetry": "E (⊥ c)", "relative_intensity": 0, "raman_active": true, "kinetic_energy": "Cd 42%, Zn 34%, S 24%"}, {"frequency_cm-1": 46, "symmetry": "E (⊥ c)", "relative_intensity": 0, "raman_active": true, "kinetic_energy": "Zn 63%, S 29%"}, {"frequency_cm-1": 51, "symmetry": "E (⊥ c)", "relative_intensity": 0, "raman_active": true, "kinetic_energy": "Zn 46%, Cd 30%, S 23%"}, {"frequency_cm-1": 56, "symmetry": "E (⊥ c)", "relative_intensity": 0, "raman_active": true, "kinetic_energy": "Zn 68%, S 27%"}, {"frequency_cm-1": 59, "symmetry": "A1 (∥ c)", "relative_intensity": 0, "raman_active": true, "kinetic_energy": "Zn 48%, S 28%, Cd 25%"}, {"frequency_cm-1": 60, "symmetry": "A1 (∥ c)", "relative_intensity": 0, "raman_active": true, "kinetic_energy": "Zn 53%, S 28%, Cd 19%"}, {"frequency_cm-1": 64, "symmetry": "E (⊥ c)", "relative_intensity": 0, "raman_active": true, "kinetic_energy": "Zn 73%, S 26%"}, {"frequency_cm-1": 69, "symmetry": "E (⊥ c)", "relative_intensity": 0, "raman_active": true, "kinetic_energy": "Zn 75%, S 25%"}, {"frequency_cm-1": 71, "symmetry": "E (⊥ c)", "relative_intensity": 0, "raman_active": true, "kinetic_energy": "Zn 76%, S 24%"}, {"frequency_cm-1": 108, "symmetry": "A1 (∥ c)", "relative_intensity": 0, "raman_active": true, "kinetic_energy": "Cd 43%, Zn 37%, S 20%"}, {"frequency_cm-1": 116, "symmetry": "A1 (∥ c)", "relative_intensity": 0, "raman_active": true, "kinetic_energy": "Zn 72%, S 25%"}, {"frequency_cm-1": 150, "symmetry": "A1 (∥ c)", "relative_intensity": 0, "raman_active": true, "kinetic_energy": "Zn 64%, Cd 21%, S 15%"}, {"frequency_cm-1": 157, "symmetry": "A1 (∥ c)", "relative_intensity": 0, "raman_active": true, "kinetic_energy": "Zn 74%, S 15%"}, {"frequency_cm-1": 174, "symmetry": "A1 (∥ c)", "relative_intensity": 0, "raman_active": true, "kinetic_energy": "Zn 65%, Cd 28%"}, {"frequency_cm-1": 181, "symmetry": "A1 (∥ c)", "relative_intensity": 0, "raman_active": true, "kinetic_energy": "Zn 88%"}, {"frequency_cm-1": 189, "symmetry": "A1 (∥ c)", "relative_intensity": 0, "raman_active": true, "kinetic_energy": "Zn 93%"}, {"frequency_cm-1": 257, "symmetry": "E (⊥ c)", "relative_intensity": 77, "raman_active": true, "kinetic_energy": "S 70%, Zn 25%", "motion": "stretches Zn–S"}, {"frequency_cm-1": 259, "symmetry": "E (⊥ c)", "relative_intensity": 9, "raman_active": true, "kinetic_energy": "S 71%, Zn 24%", "motion": "stretches Zn–S"}, {"frequency_cm-1": 261, "symmetry": "E (⊥ c)", "relative_intensity": 92, "raman_active": true, "kinetic_energy": "S 68%, Zn 32%", "motion": "stretches Zn–S"}, {"frequency_cm-1": 262, "symmetry": "E (⊥ c)", "relative_intensity": 0, "raman_active": true, "kinetic_energy": "S 70%, Zn 30%", "motion": "stretches Zn–S"}, {"frequency_cm-1": 262, "symmetry": "E (⊥ c)", "relative_intensity": 4, "raman_active": true, "kinetic_energy": "S 74%, Zn 18%", "motion": "stretches Zn–S and Cd–S"}, {"frequency_cm-1": 264, "symmetry": "E (⊥ c)", "relative_intensity": 1, "raman_active": true, "kinetic_energy": "S 75%, Zn 22%", "motion": "stretches Zn–S"}, {"frequency_cm-1": 265, "symmetry": "E (⊥ c)", "relative_intensity": 0, "raman_active": true, "kinetic_energy": "S 76%, Zn 20%", "motion": "stretches Zn–S"}, {"frequency_cm-1": 266, "symmetry": "E (⊥ c)", "relative_intensity": 1, "raman_active": true, "kinetic_energy": "S 78%", "motion": "stretches Zn–S and Cd–S"}, {"frequency_cm-1": 267, "symmetry": "A1 (∥ c)", "relative_intensity": 100, "raman_active": true, "kinetic_energy": "S 70%, Zn 26%", "motion": "stretches Zn–S"}, {"frequency_cm-1": 267, "symmetry": "E (⊥ c)", "relative_intensity": 0, "raman_active": true, "kinetic_energy": "S 76%, Zn 23%", "motion": "stretches Zn–S"}, {"frequency_cm-1": 268, "symmetry": "E (⊥ c)", "relative_intensity": 0, "raman_active": true, "kinetic_energy": "S 78%, Zn 19%", "motion": "stretches Zn–S"}, {"frequency_cm-1": 316, "symmetry": "A1 (∥ c)", "relative_intensity": 0, "raman_active": true, "kinetic_energy": "S 85%", "motion": "stretches Cd–S"}, {"frequency_cm-1": 321, "symmetry": "A1 (∥ c)", "relative_intensity": 3, "raman_active": true, "kinetic_energy": "S 88%", "motion": "stretches Cd–S and Zn–S"}, {"frequency_cm-1": 337, "symmetry": "A1 (∥ c)", "relative_intensity": 0, "raman_active": true, "kinetic_energy": "S 85%", "motion": "stretches Zn–S"}, {"frequency_cm-1": 337, "symmetry": "A1 (∥ c)", "relative_intensity": 0, "raman_active": true, "kinetic_energy": "S 87%", "motion": "stretches Zn–S"}, {"frequency_cm-1": 338, "symmetry": "A1 (∥ c)", "relative_intensity": 0, "raman_active": true, "kinetic_energy": "S 93%", "motion": "stretches Zn–S"}, {"frequency_cm-1": 338, "symmetry": "A1 (∥ c)", "relative_intensity": 0, "raman_active": true, "kinetic_energy": "S 77%, Zn 23%", "motion": "stretches Zn–S"}, {"frequency_cm-1": 339, "symmetry": "A1 (∥ c)", "relative_intensity": 0, "raman_active": true, "kinetic_energy": "S 72%, Zn 28%", "motion": "stretches Zn–S"}, {"frequency_cm-1": 346, "symmetry": "A1 (∥ c)", "relative_intensity": 0, "raman_active": true, "kinetic_energy": "S 81%, Zn 16%", "motion": "stretches Zn–S"}, {"frequency_cm-1": 348, "symmetry": "A1 (∥ c)", "relative_intensity": 0, "raman_active": true, "kinetic_energy": "S 82%", "motion": "stretches Zn–S"}]}, "measured": ["Measured on Cd0.2Zn0.8S (alloy): zone-centre LO phonon 348 cm⁻¹ (main oscillator of two-mode spectrum, infrared reflection)."], "ground_state": {"method": "r²SCAN", "program": "dft", "energy_above_hull_meV_per_atom": 23, "magnetic_order": "none"}, "notes_on_the_results": {"notes": ["The second strongest line, at 261 cm⁻¹, is 92% as strong as the strongest, so a small error could make them change places.", "The Born charges, as means over directions and each element's atoms, are 2.03 for Cd, 2.02 for Zn and −2.02 for S."]}, "run_times": {"this_property": ["r²SCAN DFPT Γ-point phonons, permittivity and Born charges with their ground state (20 atoms, 49 k-points, further k-points of its own for the field's response): 2.2 min on 16 vCPUs (AMD EPYC)."]}}